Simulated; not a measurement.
{"formula": "Ba2CaAl2Ge2", "space_group": "Immm", "property": "relaxed structure and formation energy", "method": {"name": "r²SCAN", "program": "dft", "known_error": "On alloys and other crystals with few anions or none in our tests, it missed measured formation enthalpies by 0.05 eV per atom and volumes by 1.5% on average. Its competing phases and elements may have used any of our builds. Put on one zero, their energies agreed within 0.13 meV per atom in nine of ten, but about one magnetic run in fifty ended in another state."}, "notes": ["A learned potential took the relaxation's first steps, and DFT finished it. No distortion of lower symmetry was looked for, except any that an order of spins or orbitals brings, so the crystal may be unstable against one.", "The hull is built from a list of measured and predicted phases of these elements, in the same method. Most of those were relaxed by a learned potential and then loosely by DFT, which in a few left the potential's cell as it was.", "The states at the Fermi level are averaged over about 0.1 eV.", "The formation energy is relative to bcc Ba, fcc Ca, fcc Al and diamond Ge.", "Our list of phases has no other structure of this formula, so none was compared."], "values": {"formation_energy_eV_per_atom": -0.561, "energy_above_hull_meV_per_atom": 33, "cohesive_energy_eV_per_atom": 3.58, "band_gap_eV": 0.0, "states_at_fermi_level_per_eV_per_atom": 0.3, "unenhanced_sommerfeld_coefficient_mJ_per_K2_per_mol_of_atoms": 0.7, "density_g_per_cm3": 4.11, "volume_Å3_per_atom": 29.65, "magnetic_order": "none", "dimensions_of_bonding": 3, "is_polar": false, "nearest_neighbours_Å": {"Al–Al": 2.49, "Al–Ge": 2.54, "Ba–Ge": 3.4, "Ca–Al": 3.47}, "neighbours": {"Ba": "5 Ge (4 at 3.40 and 1 at 3.72 Å), 2 Al at 3.43 Å, 6 Ba (4 at 4.20 and 2 at 4.26 Å) and 2 Ca at 4.23 Å", "Ca": "8 Al at 3.47 Å, 4 Ge at 3.58 Å and 4 Ba at 4.23 Å", "Al": "1 Al at 2.49 Å, 2 Ge at 2.54 Å, 2 Ba at 3.43 Å and 4 Ca at 3.47 Å", "Ge": "2 Al at 2.54 Å (114° apart), 5 Ba (4 at 3.40 and 1 at 3.72 Å) and 2 Ca at 3.58 Å"}, "lowest_mixture_of_other_formulas": [{"formula": "Ba3Al2Ge2", "space_group": "Immm", "share_of_atoms": 0.667, "formation_energy_eV_per_atom": -0.586, "structure_is_from": "the Materials Project"}, {"formula": "Ca3Al2Ge2", "space_group": "Immm", "share_of_atoms": 0.333, "formation_energy_eV_per_atom": -0.608, "structure_is_from": "the Materials Project"}], "energy_above_that_mixture_meV_per_atom": 33}, "structure": {"cell": {"a": 4.256, "b": 4.875, "c": 20.006}, "sites": [["Ba", "4i", 0, 0, 0.183], ["Ca", "2b", 0, 0.5, 0.5], ["Al", "4j", 0.5, 0, 0.4378], ["Ge", "4i", 0, 0, 0.3689]], "relaxed_in": "r²SCAN", "before_relaxation": {"source": "a calculated one from the Open Quantum Materials Database", "space_group": "Immm", "cell": {"a": 4.295, "b": 4.844, "c": 20.081}, "sites": [["Ba", "4i", 0, 0, 0.1841], ["Ca", "2b", 0, 0.5, 0.5], ["Al", "4j", 0.5, 0, 0.4376], ["Ge", "4i", 0, 0, 0.3684]]}}, "notes_on_the_results": {"notes": ["No moments survive from a start with parallel spins.", "Its electrons could fill whole bands, but these overlap the next by at least 0.71 eV."]}, "run_times": {"relaxation_and_ground_state": ["The learned potential PET-MAD, first guess at the structure, which DFT may not use (7 atoms): 10 s on 4 vCPUs (AMD EPYC).", "r²SCAN single point, 4 runs (7 atoms): from 7 s (48 k-points, spin-polarised) to 17 s (160 k-points, spin-polarised, light settings) on 4 vCPUs, summing to 51 s.", "r²SCAN relaxation (7 atoms, 240 k-points, 5 steps): 8 s on 16 vCPUs (AMD EPYC).", "r²SCAN single point with band energies (7 atoms, 200 k-points, bands at 186 k-points): 10 s on 16 vCPUs (AMD EPYC).", "Together these used 8.9 vCPU-minutes."]}}